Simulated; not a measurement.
{"formula": "InVO4", "space_group": "Cmcm", "property": "the gap and the moments in a hybrid functional", "method": {"name": "a hybrid functional, starting from the crystal as relaxed in r²SCAN", "program": "dft", "settings": {"hybrid": "r2SCANh"}, "run_in": "r²SCANh", "as_run": ["The DFT code calculated the crystal as relaxed in r²SCAN, with no atom moved, in r²SCANh, which has 10% exact exchange at every range, with the rest of exchange and correlation from r²SCAN."], "in_general": "Bands and any moments are made self-consistent in the hybrid from the ground state's magnetic order, with atoms held and without spin–orbit coupling. The less a crystal screens, the more exact exchange it needs. In our tests against 125 nonmagnetic solids' measured gaps, HSE06 was mostly nearer where PBE0 gave under 5 eV, which averaged 0.5 too wide. PBE0 was nearer above. Beyond 6.5 eV both fell short. The DFT code gives the levels and the moments, and our own scripts find the band edges among them."}, "notes": ["The DFT code calculated the crystal as relaxed in r²SCAN, with no atom moved, in r²SCANh, which has 10% exact exchange at every range, with the rest of exchange and correlation from r²SCAN."], "values": {"band_gap_by_r²SCANh_in_eV": 4.46}, "structure": {"cell": {"a": 5.745, "b": 8.523, "c": 6.645}, "sites": [["In", "4a", 0, 0, 0], ["V", "4c", 0, 0.3599, 0.25], ["O", "8f", 0, 0.248, 0.0458], ["O", "8g", 0.2431, 0.9752, 0.25]], "relaxed_in": "r²SCAN", "starting_structure": "a measured one from the Crystallography Open Database"}, "notes_on_the_results": {"notes": ["Band gap (r²SCANh): 4.46 eV, direct, at the zone-boundary point k = (0, 1, 0). r²SCAN's own gap is 3.60 eV, and direct. Here k is in the reciprocal axes of the conventional cell."]}, "run_times": {"this_calculation": ["r²SCANh single point with band energies (12 atoms, 45 k-points, bands at 5 k-points): 26 s on 16 vCPUs (AMD EPYC)."]}}